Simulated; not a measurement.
{"formula": "BiOBr", "space_group": "P4/nmm", "property": "relaxed structure and ground state", "method": {"name": "r²SCAN0", "program": "dft", "in_general": "The crystal is relaxed with density functional theory in a plane-wave PAW code, using r²SCAN0, a hybrid of r²SCAN with a quarter of exact exchange, with spin. DFT starts from a learned potential's guess (PET-MAD or PET-OMat) where that lies near the starting structure, and from the starting structure too where the guess goes far. A few collinear magnetic orders are tried wherever a moment survives, and the relaxation keeps the starting symmetry unless such an order lowers it. All this is at 0 K, for perfectly ordered crystals, without zero-point energy, spin–orbit coupling, a Hubbard U or long-range dispersion forces. Here r²SCAN relaxes each crystal first and searches its magnetic orders. r²SCAN0 then relaxes it again on a coarser k-mesh, and its energy is corrected to the usual mesh by the change that r²SCAN shows between the two. In HSE06, where we tested it, that leaves an error of about 2 meV per atom in an insulator, and up to 20 in a metal. Where both functionals give a crystal no moments and a gap of over 0.15 eV, and r²SCAN shows that the coarser mesh displaces its structure, that is corrected in the same way.", "caveats": ["Spin–orbit coupling, which is left out, may narrow this gap. In our tests on 266 insulators with bismuth, pooled over methods from PBE and r²SCAN to hybrids and G₀W₀, it took 0.45 eV off the gap in the median, and up to 1.7."]}, "values": {"volume_Å3_per_atom": 21.6, "density_g_per_cm3": 7.81, "formation_energy_eV_per_atom": -1.186, "band_gap_eV": 4.11, "least_direct_gap_eV": 4.44, "magnetic_order": "none"}, "structure": {"origin_choice": 2, "cell": {"a": 3.899, "c": 8.526}, "sites": [["Bi", "2c", 0.25, 0.25, 0.1444], ["O", "2a", 0.75, 0.25, 0], ["Br", "2c", 0.25, 0.25, 0.6707]], "relaxed_in": "r²SCAN0", "starting_structure": "a measured one from the Crystallography Open Database", "before_relaxation": {"space_group": "P4/nmm", "origin_choice": 2, "cell": {"a": 3.916, "c": 8.077}, "sites": [["Bi", "2c", 0.25, 0.25, 0.154], ["O", "2a", 0.75, 0.25, 0], ["Br", "2c", 0.25, 0.25, 0.653]]}}, "measured": ["Measured at an unlisted temperature: a = 3.916 Å and c = 8.077 Å (Wyckoff, Crystal Structures, volume 1, 1963; COD 9009161). The relaxed volume is 4.6% larger. In the measured cell, the relaxed fractional coordinates put every atom within 0.15 Å of its measured place."], "notes_on_the_results": {"notes": ["Relaxed BiOBr: space group P4/nmm, 6 atoms in the primitive cell, 21.60 Å³ per atom, 7.81 g/cm³", "Neighbours: Bi has 4 O at 2.31 Å and 4 Br at 3.18 Å [BiO₄Br₄ square antiprism]. O has 4 Bi at 2.31 Å. Br has 4 Bi at 3.18 Å. The shortest Bi–Bi distance is 3.70 Å.", "The strongest bonds, judged by their lengths, form layers, and the shortest contact between those is Br–Br at 4.01 Å.", "Formation energy: −1.186 eV per atom, from rhombohedral Bi (space group R-3m), O₂ molecules and solid Br₂ (space group Cmce).", "Magnetism: no moments.", "r²SCAN had relaxed the crystal to 21.94 Å³ per atom.", "Band gap (r²SCAN0): 4.11 eV, indirect, from a point near k = (0.39, 0, 0.45) to Z. The least direct gap is 4.44 eV, at Z. Spin–orbit coupling, which is left out, may narrow this gap. In our tests on 266 insulators with bismuth, pooled over methods from PBE and r²SCAN to hybrids and G₀W₀, it took 0.45 eV off the gap in the median, and up to 1.7. On this structure r²SCAN's gap is 2.65 eV, and its least direct gap is 2.93 eV. Here k is in the reciprocal axes of the conventional cell."]}, "run_times": {"this_calculation": ["r²SCAN single point, 3 runs (6 atoms): from 3 s (294 k-points) to 5 s (64 k-points, spin-polarised) on 4 vCPUs (AMD EPYC), summing to 11 s.", "r²SCAN relaxation, 2 runs (6 atoms): 10 s (294 k-points, 4 steps) and 12 s (64 k-points, 8 steps) on 4 vCPUs (AMD EPYC).", "r²SCAN0 relaxation (6 atoms, 75 k-points, 6 steps): 78 s on 16 vCPUs (Intel Xeon).", "r²SCAN single point with band energies, 3 runs (6 atoms, 64 k-points): from 3 s (bands at 10 k-points) to 5 s (bands at 65 k-points) on 4 vCPUs (AMD EPYC), summing to 12 s.", "r²SCAN0 single point with band energies (6 atoms, 64 k-points, bands at 2 k-points): 13 s on 16 vCPUs (AMD EPYC).", "Together these used 27 vCPU-minutes."]}}